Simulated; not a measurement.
{"formula": "AmTa2O7", "space_group": "C2/m", "property": "relaxed structure and formation energy", "method": {"name": "r²SCAN", "program": "dft", "known_error": "On compounds of Pa to Cm in our tests, with or without rVV10, it missed over 50 measured formation enthalpies by 0.07 to 0.08 eV per atom and 147 volumes by 2.2% on average."}, "notes": ["DFT took every step of the relaxation. No distortion of lower symmetry was looked for, except any that an order of spins or orbitals brings, so the crystal may be unstable against one.", "The values with spin–orbit coupling rest on a further run, with no atom moved and the spins started along c. All the others leave it out. With Pa to Cm we haven't tested the coupling's effect on the formation energy against measurement, and it can differ much between functionals and between programs.", "The hull is built from a list of measured and predicted phases of these elements, in the same method. Most of those were relaxed by a learned potential and then loosely by DFT, which in a few left the potential's cell as it was.", "In our tests the cohesive energies of 22 transition metals missed by 0.4 eV per atom on average, and a compound carries its elements' errors in proportion.", "In our tests the cohesive energies of Th to Cm missed by up to 1 eV per atom.", "The density takes Am's mass number as 243.", "A label such as Ta1 counts that element's sites, in the structure's order.", "The formation energy is relative to distorted double hcp Am (antiferromagnetic in r²SCAN, unlike the real metal), bcc Ta and O₂ molecules.", "Our list of phases has no other structure of this formula, so none was compared.", "Nearly all the compounds of Am from which the hull is built are copies of like elements' compounds, so a missing competing phase is likelier than usual.", "A partly filled 5f shell has several states in r²SCAN, and a calculation can end in one that is up to 0.1 eV per atom above the lowest, with another gap and another ranking of the magnetic orders. In our tests against measurement, r²SCAN bound trivalent americium too weakly, by about 0.8 eV for each Am atom, and tetravalent by 0.4. So it can make americium divalent where it really isn't.", "The moments on americium are the spins alone, without the orbital moment, which opposes the spin and is usually as large or larger. The real moments on americium, and their order, may be quite different, or they may vanish.", "Americium has no stable isotope, so this crystal is radioactive.", "r²SCAN can choose the wrong magnetic order, or give one to a crystal that really has none."], "caution": "Some of these results are doubtful; see the notes after them.", "structure": {"cell": {"a": 15.692, "b": 3.809, "c": 8.177, "beta": 96.82}, "sites": [["Am", "4i", 0.1935, 0, 0.1711], ["Ta", "4i", 0.3927, 0, 0.524], ["Ta", "4i", 0.4286, 0, 0.1286], ["O", "4i", 0.0918, 0, 0.8911], ["O", "4i", 0.1077, 0, 0.4233], ["O", "4i", 0.3005, 0, 0.6671], ["O", "4i", 0.3035, 0, 0.9888], ["O", "4i", 0.3331, 0, 0.3068], ["O", "4i", 0.4446, 0, 0.8869], ["O", "4i", 0.4851, 0, 0.3599]], "relaxed_in": "r²SCAN", "before_relaxation": {"source": "a guess, made by putting other elements into another crystal's structure, with its cell estimated from like compounds, by learned potentials and a fit to DFT's volumes", "space_group": "C2/m", "cell": {"a": 15.702, "b": 3.844, "c": 8.094, "beta": 96.03}, "sites": [["Am", "4i", 0.1954, 0, 0.1693], ["Ta", "4i", 0.3924, 0, 0.5324], ["Ta", "4i", 0.4267, 0, 0.1287], ["O", "4i", 0.0927, 0, 0.8944], ["O", "4i", 0.1069, 0, 0.4131], ["O", "4i", 0.2977, 0, 0.6681], ["O", "4i", 0.3025, 0, 0.9963], ["O", "4i", 0.3322, 0, 0.313], ["O", "4i", 0.4446, 0, 0.8854], ["O", "4i", 0.4838, 0, 0.36]]}}, "values": {"formation_energy_eV_per_atom": -3.074, "energy_above_hull_meV_per_atom": 22, "cohesive_energy_eV_per_atom": 6.88, "band_gap_eV": 0.3, "gap_is_direct": false, "least_direct_gap_eV": 0.46, "density_g_per_cm3": 9.81, "volume_Å3_per_atom": 12.13, "magnetic_order": "ferromagnetic", "kind_of_order_is_decided_in_this_method": false, "net_moment_μB_per_formula_unit": 5.0, "formation_energy_with_spin_orbit_eV_per_atom": -3.107, "band_gap_with_spin_orbit_eV": 0.39, "dimensions_of_bonding": 3, "is_polar": false, "nearest_neighbours_Å": {"Ta–O": 1.91, "Am–O": 2.31}, "neighbours": {"Am": "10 O at 2.31 to 2.88 Å", "Ta1": "6 O at 1.91 to 2.09 Å", "Ta2": "7 O at 1.93 to 2.21 Å [TaO₇ pentagonal bipyramid]", "O1 and O2": "2 Ta at 1.93 to 1.95 Å (154 to 160° apart) and 1 Am at 2.59 to 2.63 Å", "O3": "1 Ta at 1.97 Å and 2 Am at 2.31 Å", "O4": "1 Ta at 2.15 Å and 3 Am (2 at 2.31 and 1 at 2.41 Å)", "O5": "2 Ta at 1.91 and 2.21 Å and 1 Am at 2.34 Å", "O6": "2 Ta at 2.01 and 2.02 Å (107° apart) and 2 Am at 2.88 Å", "O7": "3 Ta (1 at 1.99, 1 at 2.04 and 1 at 2.09 Å)"}, "shortest_distances_of_other_pairs_Å": {"Ta–Ta": 3.25, "Am–Ta": 3.49, "Am–Am": 3.81}, "lowest_mixture_of_other_formulas": [{"formula": "AmTa7O19", "space_group": "P-6c2", "share_of_atoms": 0.771, "formation_energy_eV_per_atom": -3.154, "structure_is_by_analogy": true}, {"formula": "AmO2", "space_group": "Fm-3m", "share_of_atoms": 0.214, "formation_energy_eV_per_atom": -3.092}, {"formula": "O2", "space_group": "C2/m", "share_of_atoms": 0.014, "formation_energy_eV_per_atom": -0.028, "structure_is_from": "the Materials Project"}], "energy_above_that_mixture_meV_per_atom": 22}, "notes_on_the_results": {"notes": ["Through its 10 O, Am shares faces with 2 Am and 2 Ta, edges with 2 Am and 3 Ta, and corners with 3 Ta. Through its 6 O, Ta1 shares edges with 2 Am and 2 Ta, and corners with 1 Am and 3 Ta (Ta–O–Ta 137 to 154°). Through its 7 O, Ta2 shares faces with 2 Am, edges with 1 Am and 2 Ta, and corners with 2 Am and 3 Ta.", "The relaxed crystal is itself among the listed phases, one built by analogy with a form of ThTa₂O₇.", "The magnetic order is undecided, since the lowest states are too close to rank with confidence.", "The band gap is indirect, from the zone-boundary point k = (0, 0, 0.5) to a point near k = (1, 0.47, 0). Both edges of the gap belong to the majority spin. The least direct gap within one spin lies at a point near k = (0, 0.51, 0.02). r²SCAN puts the filled 5f levels of americium too high and the empty ones too low, so the real gap may be much wider than r²SCAN's, as it was by 1.5 to 2 eV in our tests of three dioxides. Here k is in the reciprocal axes of the conventional cell.", "Spin–orbit coupling changes the gap by at most a third, and on average narrows the direct gaps by under a third of the least one, so the bands are taken not to be inverted by it."]}, "run_times": {"relaxation_and_ground_state": ["r²SCAN single point (20 atoms, 48 k-points, spin-polarised): 44 s on 4 vCPUs (AMD EPYC).", "r²SCAN single point, 16 runs (spin-polarised): from 21 s (20 atoms, 60 k-points, light settings) to 2.5 min (40 atoms, 80 k-points) on 16 vCPUs, summing to 14 min.", "r²SCAN relaxation (20 atoms, 80 k-points, spin-polarised, 11 steps): 3.7 min on 16 vCPUs (Intel Xeon).", "r²SCAN single point with band energies, 4 runs (20 atoms, spin-polarised): from 27 s (60 k-points, bands at 17 k-points) to 90 s (160 k-points, bands at 15 k-points) on 16 vCPUs (Intel Xeon), summing to 4.6 min.", "r²SCAN+SOC single point with band energies, 2 runs (20 atoms, 60 k-points): 4.1 min (bands at 17 k-points) and 13 min (with a search for the band edges over many further k-points) on 16 vCPUs (Intel Xeon).", "Together these used 10 vCPU-hours."]}}